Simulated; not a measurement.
{"formula": "LaInTe2", "space_group": "Amm2", "property": "dielectric response", "method": {"name": "r²SCAN perturbation theory for the field, and r²SCAN+rVV10 finite displacements for the vibrations, at 0 K", "program": "dft", "known_error": "In our tests against measurements, in r²SCAN, electronic permittivities of main-group and closed-shell compounds were typically 4% too high (65 crystals)."}, "notes": ["In our tests on crystals that have gaps under 1.5 eV and no Pb or Bi, the electronic permittivity was up to 40% off.", "The indices and the reflectance, at normal incidence, hold well below the gap and above the vibrations, and the polarisability is by Clausius and Mossotti's relation. A single permittivity is a mean over directions, and the single index and the reflectance follow from the mean electronic permittivity. The principal indices are listed lowest first, and the birefringence is their spread.", "Tensors have x along a and y in the plane of a and b, and a Born tensor is that of the atom at its site's listed position, with a row for each direction of the field. An element's sites are numbered in the structure's order.", "The listed frequencies are harmonic, at Γ and transverse, with each degenerate set given once. Stability away from Γ wasn't calculated.", "The values leave out spin–orbit coupling."], "caution": "Some of these results are doubtful; see the notes after them.", "structure": {"cell": {"a": 4.653, "b": 4.427, "c": 12.048}, "sites": [["La", "2a", 0, 0, 0], ["In", "2b", 0.5, 0, 0.1981], ["Te", "2a", 0, 0, 0.7104], ["Te", "2b", 0.5, 0, 0.4344]], "relaxed_in": "r²SCAN+rVV10", "starting_structure": "a calculated one from the Alexandria database"}, "values": {"static_permittivity": null, "electronic_permittivity": 19.4, "ionic_permittivity": null, "refractive_index": 4.4, "principal_refractive_indices": [3.637, 4.361, 5.085], "birefringence": 1.448, "reflectance_below_the_gap": 0.397, "electronic_polarisability_Å3_per_formula_unit": 25.5, "static_permittivity_tensor": null, "electronic_permittivity_tensor": [[25.9, 0, 0], [0, 19.0, 0], [0, 0, 13.2]], "born_charges_e": [{"site": "La", "mean": 3.86, "tensor": [[4.84, 0, 0], [0, 3.31, 0], [0, 0, 3.43]]}, {"site": "In", "mean": 3.13, "tensor": [[3.19, 0, 0], [0, 4.28, 0], [0, 0, 1.92]]}, {"site": "Te1", "mean": -4.28, "tensor": [[-5.07, 0, 0], [0, -4.87, 0], [0, 0, -2.9]]}, {"site": "Te2", "mean": -2.71, "tensor": [[-2.96, 0, 0], [0, -2.72, 0], [0, 0, -2.45]]}], "infrared_active_frequencies_cm-1": [13, 67, 92, 94, 96, 118, 129, 133, 164], "permittivity_that_each_adds": null, "other_optical_frequencies_cm-1": [], "highest_polar_longitudinal_frequency_cm-1": 168}, "ground_state": {"method": "r²SCAN+rVV10", "program": "dft", "energy_above_hull_meV_per_atom": 0, "magnetic_order": "none"}, "notes_on_the_results": {"notes": ["The least direct gap is only 0.51 eV in r²SCAN+rVV10, whose gaps are usually too narrow, so the electronic permittivity and the figures that grow with it may be too large. In our tests r²SCAN's ε∞ was 7% above measurement in GaAs, but 29% in Cu₂O, whose band edge has d states.", "The static permittivity is too unsure to count as a result. A polar vibration, at 13 cm⁻¹, is too near zero to tell whether the crystal would distort, since for such a vibration a real frequency under 20 cm⁻¹ can't be told from an imaginary one. As calculated, the static permittivity would be 51.1 along a, 321 along b and 19.7 along c, with a mean of 131. The polar vibrations' mean frequency, weighted by what each adds and taken over inverse squares, is only roughly 14 cm⁻¹.", "The lowest optical vibration's kinetic energy is 75% In, 14% La and 11% Te, and the highest one's 56% In and 38% Te.", "The remaining notes are on the crystal's structure and ground state.", "In r²SCAN+rVV10, a gap as narrow as this crystal's is often half the real one, or less."]}, "run_times": {"this_property": ["r²SCAN+rVV10 finite-difference Γ-point phonons with their ground state, 2 runs (4 atoms): 39 s (324 k-points) and 2.0 min (1,200 k-points) on 16 vCPUs (AMD EPYC).", "r²SCAN DFPT permittivity and Born charges with their ground state (4 atoms, 324 k-points, further k-points of its own for the field's response): 35 s on 16 vCPUs (AMD EPYC).", "Together these used 52 vCPU-minutes."]}}